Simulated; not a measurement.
{"formula": "KMgF3", "space_group": "Pm-3m", "property": "Seebeck coefficient against doping and temperature", "of": {"carriers": "electrons"}, "method": {"name": "Boltzmann equation at a constant relaxation time, on r²SCAN's bands with spin–orbit coupling", "program": "The DFT code and BoltzTraP2 26.3.1", "known_error": "In our only tests with gaps over 1 eV in r²SCAN, on three oxides and TiCoSb, whose gaps reach 2.2 eV, it fell short of all 14 measured coefficients, typically by a third."}, "notes": ["BoltzTraP2 interpolated the bands from 82 k-points that symmetry leaves distinct, and misses further points near the edges by about 1 meV.", "Each mass is that of one parabolic band with as many electrons and the same conductivity or Seebeck coefficient.", "While one sign of carrier conducts, the coefficient depends on how the relaxation time changes with energy, and not on its length. The second set of values has scattering in proportion to the density of states, which in doped crystals missed measurements by more, nearly always falling short, and sometimes had the wrong sign.", "The highest power factor is sought among the dopings of 10¹⁷ to 10²¹ per cm³ that give the coefficient the carriers' own sign, and leave the Fermi level within 0.5 eV of the gap.", "Doping only moves the Fermi level in the static crystal's bands, which is crude at 10²¹ per cm³. Phonon drag and polarons are left out, and whether the crystal can be so doped or so heated isn't calculated.", "The remaining notes are on the crystal's structure and ground state.", "The gap of a halide in r²SCAN is typically 25 to 35% too narrow, by our tests."], "caution": "Some of these results are doubtful; see the notes after them.", "structure": {"cell": {"a": 3.981}, "sites": [["K", "1a", 0, 0, 0], ["Mg", "1b", 0.5, 0.5, 0.5], ["F", "3c", 0, 0.5, 0.5]], "relaxed_in": "r²SCAN", "starting_structure": "a measured one from the Crystallography Open Database"}, "values": {"net_doping_per_cm3": [1e+18, 1e+19, 1e+20, 1e+21], "seebeck_coefficient_microvolt_per_K": {"300 K": [-409, -218, -71, null], "600 K": [-499, -303, -128, null], "900 K": [-552, -355, -170, null]}, "seebeck_coefficient_with_scattering_by_density_of_states_microvolt_per_K": {"300 K": [-361, -176, -48, null], "600 K": [-452, -258, -93, null], "900 K": [-505, -309, -130, null]}, "conductivity_over_relaxation_time_1e18_per_ohm_m_s": {"300 K": [0.054, 0.54, 5.2, null], "600 K": [0.053, 0.53, 5.2, null], "900 K": [0.052, 0.52, 5.1, null]}, "fermi_level_above_the_conduction_band_bottom_eV": {"300 K": [-0.06, 0.01, 0.15, null], "600 K": [-0.17, -0.04, 0.13, null], "900 K": [-0.3, -0.12, 0.1, null]}, "conductivity_mass_in_electron_masses": {"300 K": [0.53, 0.53, 0.54, null], "600 K": [0.53, 0.53, 0.54, null], "900 K": [0.54, 0.54, 0.55, null]}, "seebeck_mass_in_electron_masses": {"300 K": [0.52, 0.52, 0.53, null], "600 K": [0.52, 0.52, 0.53, null], "900 K": [0.53, 0.53, 0.53, null]}, "highest_power_factor_over_relaxation_time_1e10_W_per_m_K2_s": {"300 K": 3.0, "600 K": 8.5, "900 K": 15}, "doping_at_that_power_factor_per_cm3": {"300 K": 3e+19, "600 K": 1e+20, "900 K": 2e+20}, "seebeck_coefficient_at_that_power_factor_microvolt_per_K": {"300 K": -129, "600 K": -130, "900 K": -133}, "gap_of_these_bands_eV": 8.29}, "ground_state": {"method": "r²SCAN", "program": "dft", "energy_above_hull_meV_per_atom": 0, "magnetic_order": "none"}, "notes_on_the_results": {"notes": ["The bands have a gap of 8.29 eV, against a gap of 8.30 eV without spin–orbit coupling.", "Within 0.3 eV of their bottom, the conduction bands have minima at Γ (one valley).", "A null Seebeck coefficient at one doping is where the Fermi level would lie over 0.5 eV beyond the gap, which wasn't calculated."]}, "run_times": {"this_property": ["r²SCAN+SOC single point with band energies, 3 runs (5 atoms, 128 k-points): from 6 s (bands at 10 k-points) to 12 s (bands at 72 k-points) on 4 vCPUs, summing to 25 s.", "BoltzTraP2, band interpolation and Boltzmann transport (5 atoms, 7 bands, 82 irreducible k-points): 8 s on 4 vCPUs (AMD EPYC).", "BoltzTraP2, band interpolation and search for valleys (5 atoms, 7 bands, 82 irreducible k-points): 4 s on 4 vCPUs (AMD EPYC).", "Together these used 2.5 vCPU-minutes."]}}